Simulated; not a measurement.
{"formula": "C5H5Ag2Cl2NS", "space_group": "P2_1/c", "property": "Bader charges", "method": {"name": "r²SCAN+rVV10, with Bader's analysis of the density", "program": "our DFT code", "known_error": "In our tests on over 100 crystals, our DFT code's and VASP's mean charges of an element differed by 0.01 e in the median, and by about 0.3 e at most, in perchlorates, where our DFT code's match a calculation with all the electrons."}, "notes": ["Sites are numbered by element in the order of the structure's list, and are given only where an element's atoms differ by 0.05 e or more.", "A Bader charge is not an oxidation state: in a salt it's usually smaller, and in an alloy it also counts how the atoms share the space.", "Our own script averages the atoms' charges, and gives any maximum of the density on a bond between two like atoms of a non-metal or metalloid to those atoms.", "The remaining notes are on the crystal's structure and ground state.", "r²SCAN+rVV10 puts Cu's and Ag's filled d levels too high, so such a compound's gap is typically 0.6 to 1.1 eV too narrow, and can close."], "values": {"mean_charges_e": {"Ag": 0.52, "C": 0.17, "N": -1.36, "H": 0.2, "S": -0.19, "Cl": -0.66}, "charges_of_unlike_sites_e": {"C1": 0.46, "C2": -0.16, "C3": 0.03, "C4": 0.04, "C5": 0.46, "H1": 0.14, "H2": 0.12, "H3": 0.12, "H4": 0.51, "H5": 0.12}, "mean_basin_volumes_Å3": {"Ag": 19.6, "C": 10.0, "N": 12.9, "H": 5.1, "S": 20.8, "Cl": 28.0}}, "structure": {"cell": {"a": 4.169, "b": 10.313, "c": 19.041, "beta": 91.55}, "sites": [["Ag", "4e", 0.212, 0.1479, 0.4797], ["Ag", "4e", 0.2488, 0.6334, 0.5402], ["C", "4e", 0.0069, 0.6271, 0.2454], ["C", "4e", 0.027, 0.1782, 0.1317], ["C", "4e", 0.1184, 0.102, 0.1903], ["C", "4e", 0.1878, 0.7188, 0.8578], ["C", "4e", 0.3083, 0.699, 0.7924], ["N", "4e", 0.2193, 0.7241, 0.2382], ["H", "4e", 0.0516, 0.073, 0.302], ["H", "4e", 0.2632, 0.6558, 0.9006], ["H", "4e", 0.2881, 0.0235, 0.1841], ["H", "4e", 0.319, 0.7419, 0.1904], ["H", "4e", 0.4818, 0.6241, 0.7813], ["S", "4e", 0.1828, 0.1433, 0.0506], ["Cl", "4e", 0.2969, 0.5387, 0.0832], ["Cl", "4e", 0.3195, 0.1459, 0.8679]], "relaxed_in": "r²SCAN+rVV10", "starting_structure": "a measured one from the Crystallography Open Database"}, "ground_state": {"method": "r²SCAN+rVV10", "program": "our DFT code", "energy_above_hull_meV_per_atom": 170, "magnetic_order": "none"}, "run_times": {"this_property": ["Our DFT code, r²SCAN+rVV10 single point with Bader charges (64 atoms, 48 k-points): 35 s on 16 vCPUs (AMD EPYC)."]}}